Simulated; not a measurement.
{"material": "amorphous Hf₄₉Y₃₃Si₁₈ oxide", "family": "amorphous high-κ oxides", "design": {"base": "Hf", "second": "Si", "second_percent": 18, "third": "Y", "third_percent": 33, "fourth": null, "fourth_percent": 0, "nitrogen": 0}, "nominal_atomic_percent": {"Hf": 17.28, "O": 64.73, "Si": 6.35, "Y": 11.64}, "method": "One cell of this glass, which learned potentials quenched from the melt and DFT then relaxed. One cell's values scatter about the glass's. Springs kept the hot anions from pairing. So fast a quench leaves more disorder than a real glass has, and the composition may really crystallise or unmix. VASP then calculated the cells in r²SCAN+rVV10 at one k-point, without spin. A cell counts as relaxed if no force is over 0.15 eV/Å. A learned potential proposes how the ions follow a strain or a field, and directions in which it slides are pinned. That can leave one cell's modulus a fifth too high. The moduli are Voigt's averages, an upper bound. Neighbours are counted within 1.32 times the cation's usual distance to its three nearest anions, and their means are over the cations. The mean bond length averages each kind of bond's median. The formation energy is from the elements' crystals and molecules, whose runs had their own cutoff and k-meshes, with no correction. The electrons' responses are plain r²SCAN's. The spectrum is of independent electrons on a finer mesh, with the empty bands raised by HSE06's shift. Tauc's line is fitted where α is 30,000 to 200,000 per cm, and no gap is given where it ends well below the cells' lowest transitions. The index is at 633 nm, from ε∞ in a finite field, with that spectrum's dispersion.", "check_against_measurements": {"summary": "Against measurements on dense films and bulk glasses of oxides and oxynitrides, this method's mean error, and its root-mean-square error in a change, were: density 1% low and 5% (45 cases); Young's modulus 18% low and 21% (29 cases); index 1% high and 3% (34 cases); dielectric constant κ 3% low and 37% (76 cases); Tauc gap 13% low and 23% (31 cases, and 1 with no value). Over amorphous materials of all sorts, they were 1% high and 2% for 50 bond lengths, and 1% high and 13% for 53 coordination numbers. No formation energy or thermal conductivity was compared.", "properties": {"density": {"bar": "met", "least_change_taken_as_resolved": "12%"}, "Young's modulus": {"bar": "missed, with an error in a change of 21% (23% among films), against a bar of 11% and 64% for predicting no change", "least_change_taken_as_resolved": "26%"}, "refractive index": {"bar": "missed, with an error in a change of 4.1% among films, against a bar of 3.5% and 19% for predicting no change", "least_change_taken_as_resolved": "7%"}, "dielectric constant κ": {"bar": "missed, with an error in a change of 37% (45% among films), against a bar of 15% and 90% for predicting no change", "least_change_taken_as_resolved": "57%"}, "Tauc gap": {"bar": "missed, with an error in a change of 23%, against a bar of 9% and 39% for predicting no change", "least_change_taken_as_resolved": "26%"}, "mean bond length": {"bar": "missed, with an error in a change of 2.7% among films, against a bar of 2% and 22% for predicting no change", "least_change_taken_as_resolved": "4%"}, "mean coordination number": {"bar": "missed, with an error in a change of 13% (15% among films), against a bar of 10% and 69% for predicting no change", "least_change_taken_as_resolved": "17%"}}}, "atoms_in_the_cell": {"Hf": 17, "O": 63, "Si": 7, "Y": 10}, "density_g_per_cm3": 6.665, "youngs_modulus_gpa": 121.912, "mean_coordination": 6.059, "mean_bond_length_angstrom": 2.118, "formation_energy_ev_per_atom": -3.586, "bulk_modulus_gpa": 114.399, "shear_modulus_gpa": 46.095, "failures": [], "structure_from_the_learned_potential": {"cubic_cell_side_angstrom": 10.868, "positions_angstrom": {"Hf": [[1.245, 6.542, 0.815], [9.451, 5.764, 2.298], [3.04, 1.96, 9.055], [5.34, 9.499, 5.582], [1.47, 6.633, 8.686], [3.483, 7.231, 3.051], [5.041, 2.179, 1.505], [2.138, 0.99, 2.577], [4.99, 6.266, 6.921], [6.502, 0.333, 8.529], [3.052, 9.691, 8.117], [7.253, 6.992, 4.546], [2.217, 8.954, 5.347], [5.518, 9.793, 2.496], [5.745, 8.077, 10.356], [6.983, 3.601, 6.653], [8.013, 8.353, 7.521]], "O": [[6.07, 6.163, 0.206], [8.682, 7.024, 6.195], [9.044, 7.132, 3.708], [6.727, 9.208, 9.004], [4.024, 9.081, 3.95], [1.246, 2.671, 9.377], [7.642, 0.47, 10.198], [10.665, 5.949, 9.917], [2.977, 5.539, 7.648], [9.42, 9.647, 7.112], [3.005, 2.94, 7.208], [9.864, 10.867, 4.662], [3.923, 0.271, 1.666], [8.94, 3.87, 6.435], [5.095, 6.857, 8.844], [6.579, 5.266, 5.526], [1.016, 2.04, 3.97], [2.152, 7.11, 4.565], [6.367, 7.779, 6.327], [4.182, 2.675, 10.496], [0.22, 4.936, 1.47], [5.541, 0.323, 4.242], [6.732, 10.38, 6.755], [5.615, 4.531, 7.907], [5.297, 4.263, 1.466], [5.397, 2.742, 5.508], [6.96, 9.185, 0.935], [7.212, 2.372, 8.441], [10.365, 7.444, 1.577], [0.249, 5.682, 7.422], [7.065, 3.494, 0.09], [8.444, 5.583, 0.457], [9.454, 2.503, 9.902], [1.534, 4.263, 5.462], [2.115, 0.142, 9.427], [8.42, 7.24, 9.156], [1.246, 2.345, 1.397], [4.117, 9.079, 9.671], [3.986, 5.015, 5.528], [1.946, 8.113, 1.988], [6.335, 2.565, 3.135], [2.746, 5.596, 2.177], [4.575, 0.61, 8.539], [7.65, 1.882, 5.339], [3.521, 10.567, 6.292], [0.067, 2.059, 6.662], [4.559, 8.361, 1.352], [5.314, 6.608, 3.667], [1.435, 8.045, 10.203], [4.004, 8.211, 6.537], [6.667, 8.899, 3.967], [1.775, 10.392, 3.941], [7.402, 5.183, 2.581], [6.492, 0.589, 1.609], [10.19, 4.599, 3.864], [8.474, 4.607, 8.998], [3.591, 2.617, 2.86], [1.006, 10.42, 6.506], [9.205, 10.699, 1.393], [0.086, 8.572, 5.103], [1.772, 8.258, 7.523], [1.042, 10.626, 1.348], [2.513, 5.689, 10.225]], "Si": [[10.417, 9.964, 5.88], [7.72, 10.666, 0.786], [6.252, 1.74, 4.539], [6.819, 4.95, 1.041], [9.053, 5.941, 9.831], [8.011, 3.139, 9.674], [2.789, 4.419, 6.44]], "Y": [[10.615, 6.257, 5.41], [4.523, 4.949, 9.933], [10.607, 9.361, 2.739], [0.181, 1.296, 10.794], [1.916, 1.415, 5.814], [1.433, 4.0, 2.989], [2.683, 9.454, 0.438], [10.535, 3.628, 8.055], [5.209, 4.415, 3.782], [9.761, 2.406, 4.926]]}}, "structure_relaxed_by_dft": {"cubic_cell_side_angstrom": 10.851, "positions_angstrom": {"Hf": [[1.232, 6.538, 0.809], [9.429, 5.76, 2.3], [3.048, 1.963, 9.044], [5.334, 9.479, 5.571], [1.466, 6.628, 8.668], [3.474, 7.225, 3.027], [5.043, 2.169, 1.506], [2.134, 0.998, 2.569], [4.986, 6.257, 6.902], [6.489, 0.339, 8.495], [3.019, 9.693, 8.102], [7.251, 6.983, 4.536], [2.224, 8.922, 5.341], [5.505, 9.772, 2.492], [5.729, 8.066, 10.33], [6.969, 3.597, 6.638], [7.993, 8.354, 7.509]], "O": [[6.059, 6.164, 0.213], [8.678, 7.033, 6.182], [9.042, 7.148, 3.695], [6.703, 9.206, 8.983], [4.019, 9.059, 3.942], [1.257, 2.677, 9.364], [7.597, 0.49, 10.183], [10.64, 5.959, 9.901], [2.975, 5.528, 7.644], [9.433, 9.644, 7.166], [3.001, 2.931, 7.196], [9.868, 0.01, 4.694], [3.926, 0.27, 1.656], [8.935, 3.854, 6.434], [5.099, 6.841, 8.822], [6.57, 5.261, 5.518], [1.0, 2.044, 3.95], [2.13, 7.083, 4.544], [6.359, 7.768, 6.314], [4.187, 2.664, 10.484], [0.208, 4.929, 1.458], [5.526, 0.317, 4.23], [6.744, 10.358, 6.73], [5.608, 4.518, 7.895], [5.282, 4.258, 1.456], [5.376, 2.732, 5.502], [6.939, 9.173, 0.921], [7.186, 2.369, 8.422], [10.337, 7.431, 1.555], [0.254, 5.662, 7.413], [7.066, 3.475, 0.107], [8.425, 5.575, 0.46], [9.442, 2.466, 9.863], [1.521, 4.258, 5.455], [2.107, 0.15, 9.439], [8.369, 7.226, 9.144], [1.244, 2.342, 1.376], [4.088, 9.048, 9.642], [3.975, 5.008, 5.517], [1.92, 8.116, 1.993], [6.322, 2.569, 3.128], [2.751, 5.587, 2.16], [4.556, 0.596, 8.515], [7.638, 1.881, 5.327], [3.532, 10.535, 6.282], [0.089, 2.039, 6.648], [4.539, 8.341, 1.345], [5.302, 6.604, 3.669], [1.415, 8.042, 10.179], [3.999, 8.176, 6.509], [6.659, 8.883, 3.958], [1.799, 10.404, 3.965], [7.385, 5.179, 2.592], [6.497, 0.587, 1.633], [10.171, 4.601, 3.86], [8.462, 4.589, 8.991], [3.584, 2.613, 2.867], [1.038, 10.402, 6.537], [9.195, 10.669, 1.38], [0.095, 8.57, 5.123], [1.777, 8.23, 7.491], [1.036, 10.611, 1.36], [2.513, 5.703, 10.212]], "Si": [[10.417, 9.957, 5.916], [7.705, 10.653, 0.782], [6.241, 1.734, 4.53], [6.809, 4.945, 1.044], [9.027, 5.932, 9.815], [7.998, 3.115, 9.661], [2.78, 4.411, 6.434]], "Y": [[10.623, 6.245, 5.402], [4.515, 4.948, 9.929], [10.596, 9.326, 2.736], [0.193, 1.26, 10.746], [1.929, 1.403, 5.782], [1.428, 3.996, 2.973], [2.671, 9.448, 0.436], [10.531, 3.608, 8.036], [5.183, 4.41, 3.77], [9.754, 2.399, 4.916]]}}, "run_times": ["melt and quench on the learned potential PET-MAD-S 1.6 (with VASP's single points, to correct its pressure), 6 runs (97 to 102 atoms): 5,655 to 8,116 s each on 4 vCPUs (AMD EPYC, Intel Xeon).", "r²SCAN+rVV10 relaxation in VASP, 6 runs (97 to 102 atoms): 188 to 2,123 s each on 16 vCPUs (AMD EPYC, Intel Xeon).", "r²SCAN response to a field in VASP, 4 runs (99 to 102 atoms): 916 to 2,079 s each on 16 vCPUs (AMD EPYC, Intel Xeon).", "r²SCAN+rVV10 force constants in VASP, 4 runs (99 to 102 atoms): 321 to 759 s each on 16 vCPUs (AMD EPYC).", "r²SCAN+rVV10 elastic constants in VASP, 6 runs (97 to 102 atoms): 712 to 1,337 s each on 16 vCPUs (AMD EPYC, Intel Xeon).", "HSE06 levels in VASP, 4 runs (99 to 102 atoms): 184 to 348 s each on 16 vCPUs (AMD EPYC, Intel Xeon).", "r²SCAN optical spectrum in VASP, 4 runs (99 to 102 atoms): 775 to 1,238 s each on 16 vCPUs (AMD EPYC)."]}